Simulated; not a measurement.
{"formula": "CsTlHgBr4", "space_group": "P2_1/m", "property": "Bader charges", "method": {"name": "r²SCAN+rVV10, with Bader's analysis of the density", "program": "our DFT code", "known_error": "In our tests on over 100 crystals, our DFT code's and VASP's mean charges of an element differed by 0.01 e in the median, and by about 0.3 e at most, in perchlorates, where our DFT code's match a calculation with all the electrons."}, "notes": ["A Bader charge is not an oxidation state: in a salt it's usually smaller, and in an alloy it also counts how the atoms share the space.", "Our own script averages the atoms' charges, and gives any maximum of the density on a bond between two like atoms of a non-metal or metalloid to those atoms.", "The values leave out spin–orbit coupling.", "The remaining notes are on the crystal's structure and ground state.", "Without spin–orbit coupling, the gap in r²SCAN+rVV10 of a halide of Tl or Pb is typically about 10% too narrow."], "caution": "The crystal's structure or ground state is in some doubt; see the notes after the results.", "values": {"mean_charges_e": {"Cs": 0.86, "Tl": 0.7, "Hg": 0.65, "Br": -0.55}, "mean_basin_volumes_Å3": {"Cs": 39.5, "Tl": 31.7, "Hg": 24.1, "Br": 38.2}}, "structure": {"cell": {"a": 6.579, "b": 7.674, "c": 10.787, "beta": 114.41}, "sites": [["Cs", "2e", 0.2179, 0.25, 0.4227], ["Tl", "2e", 0.3362, 0.25, 0.9801], ["Hg", "2e", 0.7101, 0.25, 0.8015], ["Br", "2e", 0.8625, 0.25, 0.6174], ["Br", "2e", 0.9093, 0.25, 0.0663], ["Br", "4f", 0.4282, 0.5189, 0.744]], "relaxed_in": "r²SCAN+rVV10", "starting_structure": "a calculated one from the Alexandria database"}, "ground_state": {"method": "r²SCAN+rVV10", "program": "our DFT code", "energy_above_hull_meV_per_atom": 23, "magnetic_order": "none"}, "notes_on_the_results": {"notes": ["The remaining notes are on the crystal's structure and ground state.", "The crystal's relaxation moved far from the starting structure."]}, "run_times": {"this_property": ["Our DFT code, r²SCAN+rVV10 single point with Bader charges (14 atoms, 80 k-points): 15 s on 16 vCPUs (Intel Xeon)."]}}